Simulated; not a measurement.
{"formula": "WMoCr2", "space_group": "Fm-3m", "property": "optical response and colour of a metal", "method": {"name": "r²SCAN", "program": "dft", "known_error": "In our tests on 21 metals, its reflectance near 633 nm missed the measured one by 4 percentage points in the median, but by 19 to 28 in copper, TiN and AuAl₂, and in an earlier test by 38 in VN."}, "notes": ["The spectrum is that of independent particles, without local fields or spin–orbit coupling. The free electrons' damping isn't calculated, but taken as 0.1 eV. The transitions between bands are smeared by 0.1 eV, and their lifetimes, which would smooth peaks and dips, are left out.", "A reflectance is a flat surface's at normal incidence, and the colour is that of its mirror reflection in daylight. They and ε are means over polarisations. The film is free-standing and has that mean ε, and the sunlight is AM1.5G. The sphere is far smaller than the wavelength, and a value for a range is a mean over photon energy. The dip is the lowest clear local minimum from 390 to 750 nm, and its place is only rough.", "These are the figures of the magnetic order that is given, and can change much with that order. The plasma energy and colour can be far off if the moments are false.", "The lowest plasmon is taken as the first energy at which ε₁ rises through zero with an ε₂ under 2, or under 5 if that zero is sharp. The strongest peak of energy loss can lie far higher. Over 8 eV ε₁ often grazes zero, so the plasmon can be many eV wide, and another zero could have counted. Its energy hasn't been tested against measurement.", "The remaining notes are on the crystal's structure and ground state.", "r²SCAN puts the magnetic metals Cr, Fe and Co too low in energy beside many of their compounds, so one that has been made can seem unstable, most of all where that element is among its competing phases."], "caution": "The crystal's structure or ground state is in some doubt; see the notes after the results.", "values": {"unscreened_plasma_energy_of_free_electrons_eV": 5.84, "lowest_plasmon_eV": 11.59, "interband_onset_eV": null, "reflectance_percent": {"450 nm": 59, "550 nm": 61, "633 nm": 59, "650 nm": 59}, "permittivity_at_633_nm": {"ε1": 7.1, "ε2": 33}, "dip_in_reflectance": {"wavelength_nm": 420, "reflectance_percent": 57}, "interband_ε2": {"0.5 eV": 27, "0.75 eV": 32, "1 eV": 34, "1.25 eV": 59, "1.5 eV": 39, "2 eV": 33, "3 eV": 27, "5 eV": 18}, "colour_CIELAB": {"L*": 82, "a*": -2, "b*": 1, "C*": 3}, "sunlight_absorbed_by_an_opaque_piece_percent": 37, "daylight_through_a_10_nm_film_percent": 12, "absorption_of_a_small_sphere_in_water_um2_per_um3": {"400 to 700 nm": 8.2, "700 to 1350 nm": 3.3}, "mean_interband_ε2_from_800_to_2500_nm": 39}, "structure": {"cell": {"a": 6.02}, "sites": [["W", "4a", 0, 0, 0], ["Mo", "4b", 0.5, 0.5, 0.5], ["Cr", "8c", 0.25, 0.25, 0.25]], "relaxed_in": "r²SCAN", "starting_structure": "a calculated one from the Alexandria database"}, "ground_state": {"method": "r²SCAN", "program": "dft", "energy_above_hull_meV_per_atom": 169, "magnetic_order": "ferrimagnetic", "kind_of_order_is_decided_in_this_method": false}, "notes_on_the_results": {"notes": ["The mean ε₁ first rises through zero at 0.87 eV, but with an ε₂ of 35 that is too damped to count as a plasmon. The lowest zero that is sharp, or has little loss, is the plasmon at 11.59 eV.", "Up to 8 eV, the mean ε₂ of the transitions between bands has local peaks of 60 at 1.2 eV and 26 at 4.6 eV. It is already over 1 at 0.3 eV, the lowest energy that is looked at, so no onset is given. A clear window, in which it stays under 1 just above the plasmon, is looked for only where the plasmon lies under 5 eV.", "Between 0.5 and 5 eV, a small sphere of it in water absorbs with its most prominent peak at 4.24 eV, where its cross-section for each volume is 22 μm² per μm³ and ε is −2.0 + 20i. The sphere's plasmon needs ε₁ near −3.5 and a small ε₂.", "The remaining notes are on the crystal's structure and ground state.", "DFT often gives a metal weak moments that the real one lacks, so this one's may not be real."]}, "run_times": {"this_property": ["r²SCAN single point with independent-particle optics (4 atoms, 16×16×16 k-mesh, 67 bands, k·p interpolation between the k-points, spin-polarised): 55 s on 4 vCPUs (AMD EPYC)."]}}